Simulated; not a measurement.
{"formula": "C6H10Cl2N2O", "space_group": "P-1", "property": "band gap under pressure", "method": {"name": "r²SCAN+rVV10, from cells of slightly less and more volume with the shape and atoms relaxed, at 0 K", "program": "dft", "known_error": "In our tests of r²SCAN on nine mostly stiff crystals without moments, the gap's dE/d ln V was on average 1.0 eV from the measured one and its dE/dP 7 meV per GPa, though a soft crystal's error per GPa can be many times that."}, "notes": ["Its molecules, chains or layers are only weakly bound to one another, so the modulus, and any slope per GPa, is rough.", "The remaining notes are on the crystal's structure and ground state.", "In a crystal of molecules, the gap in r²SCAN+rVV10 was typically 35 to 45% narrower than by G₀W₀ in our tests."], "structure": {"cell": {"a": 4.825, "b": 7.841, "c": 11.904, "alpha": 71.62, "beta": 79.31, "gamma": 73.58}, "sites": [["C", "2i", 0.0117, 0.338, 0.2542], ["C", "2i", 0.0453, 0.4795, 0.1506], ["C", "2i", 0.1787, 0.3631, 0.8772], ["C", "2i", 0.2519, 0.6431, 0.6737], ["C", "2i", 0.4341, 0.3459, 0.8014], ["C", "2i", 0.4755, 0.4859, 0.6992], ["H", "2i", 0.1516, 0.2534, 0.9578], ["H", "2i", 0.1412, 0.808, 0.5082], ["H", "2i", 0.1653, 0.8301, 0.233], ["H", "2i", 0.2463, 0.4654, 0.0921], ["H", "2i", 0.2312, 0.9212, 0.5906], ["H", "2i", 0.2697, 0.8437, 0.087], ["H", "2i", 0.3229, 0.5268, 0.3592], ["H", "2i", 0.387, 0.1764, 0.2281], ["H", "2i", 0.4306, 0.937, 0.1558], ["H", "2i", 0.4914, 0.7788, 0.5251], ["O", "2i", 0.2189, 0.1823, 0.2906], ["N", "2i", 0.2824, 0.7961, 0.5691], ["N", "2i", 0.3408, 0.825, 0.1685], ["Cl", "2i", 0.1379, 0.2041, 0.5983], ["Cl", "2i", 0.2917, 0.8727, 0.8997]], "relaxed_in": "r²SCAN+rVV10", "starting_structure": "a measured one from the Crystallography Open Database"}, "values": {"gap_slope_with_pressure_meV_per_GPa": -77.9, "gap_slope_with_log_volume_eV": 1.3, "least_direct_gap_slope_with_log_volume_eV": 1.2, "hydrostatic_bulk_modulus_GPa": 16.7}, "ground_state": {"method": "r²SCAN+rVV10", "program": "dft", "energy_above_hull_meV_per_atom": 164, "band_gap_eV": 3.77, "magnetic_order": "none"}, "notes_on_the_results": {"notes": ["With 2% less and more volume (steps of 0.02 in ln V), and the shape and atoms relaxed, the pressure changes by +0.35 and −0.32 GPa, which is a bulk modulus of 16.7 GPa. Each 1% of volume changes a by 0.04%, b by 0.65% and c by 0.36%, and the angles too.", "The r²SCAN+rVV10 gap changes by −28 meV when squeezed and by +24 meV when stretched, so dE/d ln V is 1.30 eV and dE/dP is −77.9 meV per GPa.", "The least direct gap changes by −23 meV when squeezed and by +25 meV when stretched, so its dE/d ln V is 1.20 eV and its dE/dP is −72.3 meV per GPa."]}, "run_times": {"this_property": ["r²SCAN+rVV10 relaxation in a fixed cell, 11 runs (42 atoms, 120 k-points): from 17 s (1 step) to 65 s (7 steps) on 16 vCPUs, summing to 6.8 min.", "r²SCAN+rVV10 single point with band energies, 3 runs (42 atoms, 24 k-points): from 8 s (bands at 42 k-points) to 13 s (bands at 63 k-points) on 16 vCPUs (AMD EPYC), summing to 31 s.", "Together these used 2.0 vCPU-hours."]}}